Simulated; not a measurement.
{"formula": "NaCl", "space_group": "Fm-3m", "property": "the electronic and static permittivities, Born charges and optical vibrations at Γ", "method": {"name": "the dielectric response, starting from the crystal as relaxed in revPBE+D3", "program": "our DFT code", "run_in": "revPBE+D3", "as_run": ["Our DFT code calculated the response to a field and the vibrations at Γ by perturbation theory in revPBE+D3, for the relaxed crystal."], "by_quantity": ["birefringence: revPBE+D3, of the electrons alone, at long wavelengths; in size", "refractive index: revPBE+D3, of the electrons alone, at long wavelengths"], "in_general": "Perturbation theory gives the electronic permittivity and, except in most magnets, the Born charges. Where it can't take the ground state's functional, another stands in. Harmonic vibrations give the ions' part. Against measurements, r²SCAN's electronic permittivity was typically 5% off (HSE06's 2%), at worst 31% high or 66% low, and the top frequency 3%. Across 120 crystals, r²SCAN's static permittivity was typically 4% off below 20, and 21% above. Our DFT code gives the electrons' response and force constants. A repeat uses VASP. Our own scripts take slopes where runs give only forces or Berry phases, impose symmetry and sum rules, find the modes, and apply Gonze and Lee's formulas."}, "notes": ["Our DFT code calculated the response to a field and the vibrations at Γ by perturbation theory in revPBE+D3, for the relaxed crystal."], "values": {"electronic_permittivity": 2.48, "static_permittivity": 5.4, "refractive_index": 1.576, "birefringence": 0, "lowest_optical_vibration_at_Γ_in_cm⁻¹": 181, "highest_vibration_at_Γ_without_the_longitudinal_shift_in_cm⁻¹": 181, "highest_vibration_at_Γ_with_the_longitudinal_shift_in_cm⁻¹": 267}, "structure": {"cell": {"a": 5.585}, "sites": [["Na", "4a", 0, 0, 0], ["Cl", "4b", 0.5, 0.5, 0.5]], "relaxed_in": "revPBE+D3", "starting_structure": "a measured one from the Crystallography Open Database"}, "notes_on_the_results": {"notes": ["Electronic permittivity ε∞, with the ions held: 2.48. Well below the gap and above the vibrations, the mean gives a refractive index of 1.576.", "Born charges in e, as means over directions: Na +1.09, Cl −1.09.", "Static permittivity, with the ions free and the cell held: 5.43. The ions' part comes from the vibration at 181 cm⁻¹, whose kinetic energy is 61% Na and 39% Cl.", "Optical vibrations at Γ, without the longitudinal shift, in cm⁻¹: 181* (×3). Those marked * are infrared-active. With the field that a long polar wave brings, the highest frequency in any direction is 267 cm⁻¹."]}, "run_times": {"this_calculation": ["Our DFT code, revPBE+D3 DFPT Γ-point phonons, permittivity and Born charges with their ground state (2 atoms, 6×6×6 k-mesh, 6×6×6 k-mesh for the field's response in a reduced basis): 6 s on 4 vCPUs (Intel Xeon)."]}}